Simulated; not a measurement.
{"guest": "B", "face": "Rh(111)", "about": "B on the face and between the atoms under it. That bears on whether it gathers at the face of a growing film of Rh, or is buried in it. The face was cut from the crystal with a = 3.81 Å. In r²SCAN+rVV10 a thinner clean slab has a lower magnetic state, which isn't used.", "coverage": "1 B atom in the cell, or 1.8 on each nm²", "method": "Plane-wave PAW DFT in VASP 6.6.1, with its usual datasets at 450 eV. rev-vdW-DF2 made the structures, from the proposals of the learned potential PET-MAD. RPBE, BEEF-vdW and r²SCAN+rVV10 are single points on those, with all lengths scaled to each one's own lattice. The face is an ideal one, in a small cell with no other defect, and energies are electronic unless they say otherwise. The slab is Rh54, 10.9 Å thick with its lowest 18 atoms held, in a cell of 0.56 nm² by 24.5 Å. Its k-mesh is 3×3 for structures and 4×4 shifted for energies, which are extrapolated from a Gaussian smearing of 0.2 eV, and have a dipole correction. The slab's runs have no spin, and each state was tested for a magnet from one start in rev-vdW-DF2. Against rev-vdW-DF2's, lengths are +1.2% in RPBE, +1.2% in BEEF-vdW, -0.3% in r²SCAN+rVV10. A depth is measured from the surface that a ball of radius 4 Å traces as it rolls over the film's nuclei. An atom is on the face where that is negative, shallow down to 2.15 Å, and deep from there to 4.3 Å.", "search": "PET-MAD relaxed 55 starts of the atom, on the face and under it, and found 6 minima that leave the other atoms on their sites. DFT relaxed the lowest few of each zone. A zone's state is the lowest that ended there. Any structure in which whole planes of the film had slid was set aside, even if lower, since these values are for the unfaulted film. PET-MAD then tried 11 bands between near minima, and 48 pushes of the atom. A top is the highest saddle that DFT converged on the lowest route that was found between two states, and was followed down on both sides. A route may begin at any site on the face whose depth is less than −0.8 Å, since moves along the face are taken to be easier. A lower state or route may exist, and a hop this near the face needn't have the bulk's barrier.", "known_errors": ["Our check against measurements, mostly quoted ones, had only lone atoms in pure metals, with no halogen and only two on a lattice site. It added the interstitials' zero-point energies. For the deepest H's energy against the enthalpy of solution in the bulk, in 14 cases (H), rev-vdW-DF2 was off by a mean 0.11 eV (24% of their mean size), and by 21% in the changes between them, which met our mark. The first figure is 42% in RPBE, 52% in BEEF-vdW and 23% in r²SCAN+rVV10. For the face's state against the deepest, beside the enthalpy of segregation, in 15 cases (C, S, Si and H), rev-vdW-DF2 was off by a mean 0.29 eV (23% of their mean size), and by 56% in the changes between them, which missed our mark. The first figure is 25% in RPBE, 25% in BEEF-vdW and 30% in r²SCAN+rVV10. Those on a lattice site were off by 0.70 eV (50%) and 0.75 eV (79%), against measurements that we had marked beforehand as weak.", "For the barriers against measured ones, most of which are of diffusion in the bulk and were set beside the inner hop's, in 15 cases (C, H, N and O), rev-vdW-DF2 was off by a mean 0.24 eV (18% of their mean size), and by 34% in the changes between them, which missed our mark. The first figure is 17% in RPBE, 19% in BEEF-vdW and 19% in r²SCAN+rVV10.", "In random samples, the differences between a case's states and tops moved by a mean 0.01 eV (1% of their mean size) and at most 0.10 eV, in 174 cases, with two more k-points each way in rev-vdW-DF2. Lone atoms' formation energies then moved by a mean 0.01 eV (1% of their mean size) and at most 0.14 eV, in 171 cases. The Bader charges' grid wasn't tested.", "Our DFT code, a second code with its own datasets, differed on the energies between states and tops by a mean 0.02 eV (1% of their mean size) and at most 0.14 eV, in 122 cases, and in r²SCAN+rVV10 by a mean 0.02 eV (1% of their mean size) and at most 0.15 eV, in 122 cases. It didn't repeat the formation energies.", "On lattice sites, a larger slab moved those differences in rev-vdW-DF2 by a mean 0.11 eV (13% of their mean size) and at most 0.53 eV, in 18 cases, and the formation energies by a mean 0.09 eV (5% of their mean size) and at most 0.59 eV, in 20 cases.", "Between the atoms, a larger slab moved those differences in rev-vdW-DF2 by a mean 0.08 eV (4% of their mean size) and at most 0.37 eV, in 9 cases, and the formation energies by a mean 0.05 eV (4% of their mean size) and at most 0.20 eV, in 9 cases.", "With three times the starts, on the same potential, 1 of 119 states and 1 of 15 tops were new or over 0.05 eV lower."], "states": {"on the face": {"formation_energy_eV": {"from": "BH3 less 3/2 H2, in the gas", "rev-vdW-DF2": -1.31, "RPBE": -1.05, "BEEF-vdW": -1.02, "r²SCAN+rVV10": -1.36, "range": "0.34 eV, 29% of their mean size", "signs": "agree"}, "in_rev-vdW-DF2": {"depth_Å": -1.42, "height_over_the_clean_face's_outermost_atoms_Å": 1.13, "nearest_neighbours_Å": {"Rh": [1.97, 1.97, 1.97]}, "bader_charge_e": 0.4, "largest_move_of_a_film_atom_Å": 0.11, "strain_energy_of_the_film_without_its_guests_on_the_structures_mesh_eV": 0.16, "wavenumbers_cm-1": "461 462 564", "it_and_its_neighbours_Å": "B 0.00 0.00 1.13; Rh -1.43 -0.82 0.05; Rh 0.00 1.65 0.05; Rh 1.43 -0.82 0.05"}}, "shallow": {"formation_energy_eV": {"from": "BH3 less 3/2 H2, in the gas", "rev-vdW-DF2": -1.55, "RPBE": -1.43, "BEEF-vdW": -1.45, "r²SCAN+rVV10": -1.57, "range": "0.14 eV, 9% of their mean size", "signs": "agree"}, "energy_over_that_on_the_face_eV": {"rev-vdW-DF2": -0.25, "RPBE": -0.38, "BEEF-vdW": -0.43, "r²SCAN+rVV10": -0.21, "range": "0.22 eV, 69% of their mean size", "signs": "agree"}, "in_rev-vdW-DF2": {"depth_Å": 0.78, "height_over_the_clean_face's_outermost_atoms_Å": -0.89, "nearest_neighbours_Å": {"Rh": [2.02, 2.02, 2.02, 2.08, 2.08, 2.08]}, "bader_charge_e": 0.35, "largest_move_of_a_film_atom_Å": 0.27, "strain_energy_of_the_film_without_its_guests_on_the_structures_mesh_eV": 0.94, "wavenumbers_cm-1": "561 561 604", "it_and_its_neighbours_Å": "B 0.00 0.00 -0.89; Rh 0.00 -1.68 0.23; Rh 1.46 0.84 0.23; Rh -1.46 0.84 0.23; Rh 1.40 -0.81 -2.20; Rh -1.40 -0.81 -2.20; Rh 0.00 1.62 -2.20"}}, "deep": {"formation_energy_eV": {"from": "BH3 less 3/2 H2, in the gas", "rev-vdW-DF2": -1.18, "RPBE": -1.08, "BEEF-vdW": -1.11, "r²SCAN+rVV10": -1.16, "range": "0.10 eV, 9% of their mean size", "signs": "agree"}, "energy_over_that_on_the_face_eV": {"rev-vdW-DF2": 0.13, "RPBE": -0.03, "BEEF-vdW": -0.09, "r²SCAN+rVV10": 0.2, "range": "0.29 eV, 258% of their mean size", "signs": "differ"}, "in_rev-vdW-DF2": {"depth_Å": 3.18, "height_over_the_clean_face's_outermost_atoms_Å": -3.21, "nearest_neighbours_Å": {"Rh": [2.03, 2.03, 2.03, 2.04, 2.04, 2.04]}, "bader_charge_e": 0.35, "largest_move_of_a_film_atom_Å": 0.17, "strain_energy_of_the_film_without_its_guests_on_the_structures_mesh_eV": 0.8, "wavenumbers_cm-1": "625 627 640", "it_and_its_neighbours_Å": "B 0.00 0.00 -3.21; Rh 1.43 -0.83 -4.39; Rh -1.43 -0.83 -4.39; Rh 0.00 1.65 -4.39; Rh 1.43 0.82 -2.01; Rh -1.43 0.82 -2.01; Rh 0.00 -1.65 -2.01"}}}, "barriers": {"rates": "By transition-state theory for one atom, at kT/h over the highest in free energy of the top and the two states, with no tunnelling or count of equivalent paths. Only that atom vibrates, harmonically and as in rev-vdW-DF2, with modes under 50 cm⁻¹ raised to that. At a top it has the two modes across its own motion.", "°C": [200, 300, 400], "from the face to the shallow state": {"route": "PET-MAD's route has 1 saddle.", "inward": {"barrier_eV": {"rev-vdW-DF2": 1.3, "RPBE": 1.1, "BEEF-vdW": 1.1, "r²SCAN+rVV10": 1.32, "range": "0.22 eV, 18% of their mean size"}, "rev-vdW-DF2_zero_point_change_to_the_top_eV": -0.02, "rev-vdW-DF2_prefactor_at_300_°C_per_s": "7.1e+12", "log10_rate_constant_per_s": {"rev-vdW-DF2": [-0.8, 1.6, 3.3], "RPBE": [1.3, 3.3, 4.7], "BEEF-vdW": [1.3, 3.3, 4.8], "r²SCAN+rVV10": [-1.1, 1.4, 3.1], "range": [2.4, 1.9, 1.7]}}, "outward": {"barrier_eV": {"rev-vdW-DF2": 1.54, "RPBE": 1.49, "BEEF-vdW": 1.53, "r²SCAN+rVV10": 1.53, "range": "0.05 eV, 3% of their mean size"}, "rev-vdW-DF2_zero_point_change_to_the_top_eV": -0.03, "rev-vdW-DF2_prefactor_at_300_°C_per_s": "8.9e+12", "log10_rate_constant_per_s": {"rev-vdW-DF2": [-3.2, -0.3, 1.7], "RPBE": [-2.6, 0.2, 2.1], "BEEF-vdW": [-3.1, -0.2, 1.8], "r²SCAN+rVV10": [-3.1, -0.2, 1.8], "range": [0.6, 0.5, 0.4]}}, "top_in_rev-vdW-DF2": {"depth_Å": -0.87, "height_over_the_clean_face's_outermost_atoms_Å": 0.77, "nearest_neighbours_Å": {"Rh": [1.88, 1.96, 1.96]}, "bader_charge_e": 0.61, "largest_move_of_a_film_atom_Å": 1.11, "strain_energy_of_the_film_without_its_guests_on_the_structures_mesh_eV": 1.94, "wavenumbers_cm-1": "502 712", "it_and_its_neighbours_Å": "B 0.00 0.00 0.77; Rh 1.62 -0.94 0.99; Rh -0.16 1.78 -0.03; Rh -1.62 -0.76 -0.03"}, "minima_on_its_two_sides_in_rev-vdW-DF2": {"outer": {"is": "on the face", "depth_Å": -1.42, "eV_against_the_top_on_the_structures_mesh": -1.28}, "inner": {"is": "shallow", "depth_Å": 0.76, "eV_against_the_top_on_the_structures_mesh": -1.53}}}, "from the shallow state to the deep state": {"route": "PET-MAD's route has 1 saddle.", "inward": {"barrier_eV": {"rev-vdW-DF2": 2.95, "RPBE": 2.76, "BEEF-vdW": 2.74, "r²SCAN+rVV10": 3.08, "range": "0.34 eV, 12% of their mean size"}, "rev-vdW-DF2_zero_point_change_to_the_top_eV": 0.0, "rev-vdW-DF2_prefactor_at_300_°C_per_s": "7.0e+12", "log10_rate_constant_per_s": {"rev-vdW-DF2": [-18.5, -13.0, -9.2], "RPBE": [-16.5, -11.4, -7.8], "BEEF-vdW": [-16.3, -11.2, -7.6], "r²SCAN+rVV10": [-19.9, -14.2, -10.1], "range": [3.6, 3.0, 2.5]}}, "outward": {"barrier_eV": {"rev-vdW-DF2": 2.57, "RPBE": 2.41, "BEEF-vdW": 2.39, "r²SCAN+rVV10": 2.67, "range": "0.28 eV, 11% of their mean size"}, "rev-vdW-DF2_zero_point_change_to_the_top_eV": -0.01, "rev-vdW-DF2_prefactor_at_300_°C_per_s": "7.8e+12", "log10_rate_constant_per_s": {"rev-vdW-DF2": [-14.4, -9.6, -6.2], "RPBE": [-12.7, -8.2, -5.0], "BEEF-vdW": [-12.5, -8.0, -4.9], "r²SCAN+rVV10": [-15.4, -10.4, -6.9], "range": [2.9, 2.4, 2.0]}}, "top_in_rev-vdW-DF2": {"depth_Å": 1.98, "height_over_the_clean_face's_outermost_atoms_Å": -2.06, "nearest_neighbours_Å": {"Rh": [1.85, 1.85, 1.85, 2.08]}, "bader_charge_e": 0.94, "largest_move_of_a_film_atom_Å": 0.3, "strain_energy_of_the_film_without_its_guests_on_the_structures_mesh_eV": 1.81, "wavenumbers_cm-1": "827 829", "it_and_its_neighbours_Å": "B 0.00 0.00 -2.06; Rh 1.60 0.92 -2.15; Rh -1.60 0.92 -2.14; Rh 0.00 -1.84 -2.14; Rh 0.00 0.00 0.02"}, "minima_on_its_two_sides_in_rev-vdW-DF2": {"outer": {"is": "shallow", "depth_Å": 1.46, "eV_against_the_top_on_the_structures_mesh": -2.4}, "inner": {"is": "deep", "depth_Å": 3.18, "eV_against_the_top_on_the_structures_mesh": -2.67}}}}, "run_times": ["rev-vdW-DF2 single points on a crystal at several volumes in VASP (1 atoms): 361 s on 16 vCPUs (AMD EPYC).", "RPBE single points on a crystal at several volumes in VASP (1 atoms): 28 s on 16 vCPUs (Intel Xeon).", "BEEF-vdW single points on a crystal at several volumes in VASP (1 atoms): 242 s on 16 vCPUs (Intel Xeon).", "r²SCAN+rVV10 single points on a crystal at several volumes in VASP (1 atoms): 82 s on 16 vCPUs (AMD EPYC).", "a search with the learned potential PET-MAD, 6 runs (54 to 55 atoms): 3 to 2,720 s each on 16 vCPUs (AMD EPYC, Intel Xeon).", "rev-vdW-DF2 relaxation of a slab in VASP, with the learned potential PET-MAD choosing the steps, 8 runs (54 to 55 atoms): 670 to 1,586 s each on 16 vCPUs (AMD EPYC, Intel Xeon).", "rev-vdW-DF2 single point on a slab in VASP, with Bader's charges by critic2, 6 runs (54 to 55 atoms): 595 to 1,270 s each on 16 vCPUs (AMD EPYC, Intel Xeon).", "RPBE, BEEF-vdW and r²SCAN+rVV10 single points on a slab in VASP, 6 runs (54 to 55 atoms): 2,144 to 5,057 s each on 16 vCPUs (AMD EPYC).", "rev-vdW-DF2 test for spin in VASP (54 atoms): 7,492 s on 16 vCPUs (AMD EPYC).", "rev-vdW-DF2 test for spin, force constants of a guest, and single point without it in VASP, 5 runs (55 atoms): 2,370 to 7,115 s each on 16 vCPUs (AMD EPYC, Intel Xeon).", "rev-vdW-DF2 search for a saddle in VASP, with the learned potential PET-MAD choosing the steps, 2 runs (55 atoms): 1,319 to 1,648 s each on 16 vCPUs (AMD EPYC).", "rev-vdW-DF2 relaxations from a saddle's two sides in VASP, with the learned potential PET-MAD choosing the steps, 2 runs (55 atoms): 3,966 to 4,850 s each on 16 vCPUs (AMD EPYC).", "rev-vdW-DF2 band between two minima in VASP, with the learned potential PET-MAD choosing the steps, 3 runs (55 atoms): 7,716 to 16,820 s each on 32 vCPUs (AMD EPYC).", "rev-vdW-DF2 relaxation of a molecule, and its single points in four functionals, in VASP, 2 runs (2 to 4 atoms): 132 to 462 s each on 16 vCPUs (AMD EPYC)."]}